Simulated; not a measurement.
{"step": "Ir(hfac)(CO)2* → Ir(CF3C(O)CC(CF3)O)(CO)2* + H*", "covered_by": "B*, 37 in the cell, or 23.0 a nm²", "abbreviations": {"hfac": "hexafluoroacetylacetonate, C5HO2F6"}, "face": "Ir(111)", "about": "Part of a network of reactions for the thermal atomic layer deposition of Ir on itself. The slab was cut from the crystal at rev-vdW-DF2's lattice (a = 3.859 Å), and is 11.1 Å thick, with its lowest 67% of atoms held. In rev-vdW-DF2's tests of this slab with Cl, CO and an adatom, a finer k-mesh than the energies' moved an energy of adsorption by up to 0.02 eV (1.0%), a wider cell (where the site was the same) by 0.05 eV (2.3%), and more held layers by 0.06 eV (2.9%), where the percentages are of those energies' mean size.", "method": "Plane-wave PAW DFT in our DFT code. rev-vdW-DF2 made the structures and vibrations, from starts that learned potentials proposed, and r²SCAN+rVV10, optB88-vdW and RPBE are single points on those structures. optB88-vdW is close kin to rev-vdW-DF2, so their agreement shows little. RPBE has no dispersion, so it binds large fragments too weakly, to the slab and to each other. A star marks what is adsorbed. Energies are electronic, with no zero-point energy unless they say so. PET-MAD ran with D3 dispersion. The slab is Ir150, with its lowest 100 atoms held, in a cell of 1.61 nm² by 30 Å, with a dipole correction. Its k-mesh is 2×2 shifted for structures and 3×3 shifted for energies, which are extrapolated from a Gaussian smearing of 0.2 eV. Each energy had a search for lower electronic states. rev-vdW-DF2's also tested for a magnet, and the other methods have spin only where it found one. In a bond or a structure the slab's atoms are marked (s) and the layer's (l), and z is from the slab's highest atom under the layer alone. Atoms count as bonded within 1.22 times the sum of their covalent radii plus 0.1 Å, and hollows of different stacking aren't told apart. Wavenumbers are with the slab held still, so by the reduced mass the stretch of a bond to one of its atoms is too low, by up to about half where that atom is much the lighter. The layer is held still too, so the stretch of a heavy atom's bond to one of its light atoms can be several times too low. The layer serves as the surface. Its atoms stay near their places in the lowest arrangement found in which all touch the slab, and none of the slab's moves by over about 1.8 Å. Each energy is taken against that layer alone. Whatever the equation names is added to the whole layer. Whether such a layer would form, or last at a process's temperature, isn't tested here. Each reactant and product is at its lowest found, in a cell of its own with the whole layer.", "the_layer_alone_in_rev-vdW-DF2": {"copies_by_their_bonds": {"B to 2 Ir": 13, "B to 3 Ir": 13, "B to 1 Ir": 10, "no bond to the slab": 1}, "contacts_of_bonding_length_between_copies": {"B–B": 57}}, "search": "The learned potential PET-MAD began 18 scans and 40 guesses with the bonds half made, and refined the lowest. DFT tried 1 of its lowest paths, and a lower one may exist. Moves between sites are taken to be faster than the step.", "known_errors": ["Against 15 barriers of small molecules on Ru, Rh, Ir and NiAl, derived from measurements (three are those of functionals that match molecular beams, one of them RPBE), the mean absolute error was 0.41 eV (46% of the mean size) in rev-vdW-DF2, 0.50 (55%) in r²SCAN+rVV10, 0.35 (39%) in optB88-vdW and 0.16 (18%) in RPBE. On average rev-vdW-DF2 put the 7 from the gas 0.56 eV (77%) too low, the 5 splittings on the surface 0.29 eV (31%) too low and the 3 recombinations 0.28 eV (22%) too high. In rev-vdW-DF2, 29 differences between them of over 0.2 eV (0.87 on average) were 58% off, and 86% had the right sign. So rev-vdW-DF2 missed our pass mark (0.2 eV and 25%, with differences under 50% off and 85% right in sign). RPBE met it. Trends between faces are barely tested. No measured case had a halogen, a precursor or a large ligand, or was on Mo or a silicide.", "In all 26 whole reactions that were checked against tabulated enthalpies (of metal halides, carbonyls and RuO₄), all four methods put the way from the gaseous precursor to the film too far uphill, by a mean 1.6 to 1.9 eV a molecule (47% to 57% of the mean size). Their spread doesn't show this error, and how it's shared among the steps is unknown.", "That check is of clean faces. Among spectators only two values were checked, water's binding among O on Ru and CO's barrier to burning among O on Rh (with 0.44 of a layer, against the measured 0.5), and the mean absolute error was 0.18 eV (20% of the mean size) in rev-vdW-DF2, 0.33 (37%) in r²SCAN+rVV10, 0.18 (21%) in optB88-vdW and 0.27 (30%) in RPBE. These are too few for a pass.", "A lower arrangement may exist. A fragment that is no step's reactant has seldom had such a start.", "Of 161 random states and tops on covered faces, a search twice as long from another seed found one lower by over 0.1 eV for 29 (18%), by 1.12 eV at most, and only a higher one for 25. It found one for 1 of the 2 that had none.", "In 14 random cases with no spin in the narrower cells, VASP's r²SCAN+rVV10 gave the saddles' heights over their two ends within 0.008 eV of this program's on average (1.0% of their mean size), and 0.04 eV at worst."], "outcome": "The top is a saddle that was converged on DFT's forces, with a negative curvature along its mode. DFT relaxations from its two sides gave the structures before and after it. Those could stop at 0.05 eV/Å, so either may be a shelf and no true minimum.", "top_above_the_reactants_eV": {"covered": {"rev-vdW-DF2": 2.02, "r²SCAN+rVV10": 2.17, "optB88-vdW": 2.09, "RPBE": 1.95, "range": "0.22 eV, 11% of their mean size (0.15 eV without RPBE)"}, "clean": {"rev-vdW-DF2": 1.06, "r²SCAN+rVV10": 1.05, "optB88-vdW": 1.18, "RPBE": 1.0}}, "top_above_the_free_molecule_eV": {"covered": {"rev-vdW-DF2": -1.77, "r²SCAN+rVV10": -2.02, "optB88-vdW": -1.64, "RPBE": 1.07, "range": "3.09 eV, 190% of their mean size (0.38 eV without RPBE)", "signs": "differ, but only by RPBE's"}, "clean": {"rev-vdW-DF2": -1.79, "r²SCAN+rVV10": -2.57, "optB88-vdW": -1.66, "RPBE": 0.93}}, "rise_of_the_top_from_the_clean_face_eV": {"rev-vdW-DF2": 0.02, "r²SCAN+rVV10": 0.55, "optB88-vdW": 0.02, "RPBE": 0.14, "range": "0.53 eV, 290% of their mean size (0.53 eV without RPBE)", "signs": "too near zero to tell"}, "rates": {"about": "By transition-state theory, at kT/h over the highest in free energy of the top and the two sides, with no tunnelling, diffusion or count of equivalent paths. Where two fragments meet, a constant is per site, and is to be multiplied by both coverages. The adsorbate's atoms vibrate harmonically on a rigid slab, with imaginary modes and those under 50 cm⁻¹ raised to that, which understates the entropy of what is loosely bound. They leave out the layer's own vibrations and the entropy of its arrangements. The products apart have no energy here, so no rise to them is counted.", "°C": [200, 300, 400], "forward": {"rev-vdW-DF2_zero_point_change_to_the_top_eV": -0.17, "rev-vdW-DF2_prefactor_over_the_top_at_300_°C_per_s": "3.8e+13", "log10_rate_constant_per_s": {"rev-vdW-DF2": [-6.2, -2.7, -0.2], "r²SCAN+rVV10": [-7.8, -3.9, -1.3], "optB88-vdW": [-6.9, -3.3, -0.7], "RPBE": [-5.4, -2.0, 0.4], "range": [2.4, 1.9, 1.7], "range_without_RPBE": [1.6, 1.2, 1.1]}}, "from_the_gas": {"about": "Of an ideal gas that is trapped at every collision, and then either leaves or takes this step, on 15 sites a nm².", "collisions_per_site_and_s_at_10_Pa": [3800.0, 3400.0, 3200.0], "log10_chance_per_collision": {"rev-vdW-DF2": [0.0, 0.0, 0.0], "r²SCAN+rVV10": [0.0, 0.0, 0.0], "optB88-vdW": [0.0, 0.0, 0.0], "RPBE": [-17.9, -16.0, -14.7], "range": [17.9, 16.0, 14.7], "range_without_RPBE": [0.0, 0.0, 0.0]}}}, "in_rev-vdW-DF2": {"apart": {"Ir(hfac)(CO)2*": "Ir to 2 B; O to 1 B (×2); C to 1 B (×2)"}, "along_the_path": {"before": {"eV_against_the_top_on_the_structures_mesh": -2.02, "parting_C8–H9_Å": 1.1, "bonded": "Ir to 2 B; O to 1 B (×2); C to 1 B (×2)"}, "top": {"eV_against_the_top_on_the_structures_mesh": 0.0, "parting_C8–H9_Å": 1.54, "bonded": "Ir to 2 B; O to 1 B (×2); C to 1 B (×2); H to 1 B"}, "after": {"eV_against_the_top_on_the_structures_mesh": -0.57, "parting_C8–H9_Å": 2.23, "bonded": "Ir to 2 B; O to 1 B (×2); C to 1 B (×2); H to 2 B"}}, "at_the_top": {"bonds_to_the_slab_Å": {"Ir1–B(l)": [2.12, 2.4], "O6–B(l)": [1.44], "C7–B(l)": [1.58], "C8–B(l)": [1.66], "H9–B(l)": [1.33], "O11–B(l)": [1.39]}, "own_bonds_Å": {"Ir1–C2": 1.84, "C2–O3": 1.16, "Ir1–C4": 2.0, "C4–O5": 1.14, "Ir1–O6": 2.18, "O6–C7": 1.52, "C7–C8": 1.47, "Ir1–C10": 2.36, "C8–C10": 1.45, "C10–O11": 1.4, "C10–C12": 1.54, "C12–F13": 1.36, "C12–F14": 1.35, "C12–F15": 1.35, "C7–C16": 1.52, "C16–F17": 1.36, "C16–F18": 1.35, "C16–F19": 1.35}, "bader_charge_e": -2.56, "bader_charges_e": {"Ir1": 0.53, "C2": 0.99, "O3": -1.09, "C4": 1.03, "O5": -1.08, "O6": -1.18, "C7": -0.17, "C8": -0.46, "C10": 0.46, "O11": -1.31, "C12": 1.76, "F13": -0.62, "F14": -0.63, "F15": -0.63, "C16": 1.75, "F17": -0.63, "F18": -0.63, "F19": -0.62}, "work_function_eV": {"the_layer_alone": 5.33, "with_it": 5.52}, "wavenumbers_cm-1": "1268i 41 48 57 58 65 71 90 97 104 108 113 136 152 170 188 239 244 269 286 325 341 354 413 415 426 470 497 511 515 521 527 549 557 579 626 646 677 706 710 765 782 826 964 967 1021 1063 1078 1089 1102 1133 1181 1237 1321 1817 2006 2061", "structure_Å": "Ir1 0.00 0.00 3.27; C2 -1.27 1.18 3.89; O3 -1.97 1.90 4.46; C4 0.94 0.25 5.02; O5 1.50 0.56 5.97; O6 1.47 -1.57 2.92; C7 1.05 -2.96 3.37; C8 -0.42 -2.99 3.26; H9 -1.31 -4.21 2.97; C10 -1.35 -1.92 3.55; O11 -2.42 -2.00 2.66; C12 -1.98 -1.88 4.96; F13 -2.68 -3.02 5.17; F14 -1.05 -1.79 5.93; F15 -2.84 -0.85 5.10; C16 1.84 -3.30 4.62; F17 3.17 -3.31 4.36; F18 1.48 -4.53 5.06; F19 1.65 -2.43 5.65; B(l) 1.11 1.50 1.77; B(l) -0.62 -0.06 1.25; B(l) 1.93 -1.47 1.56; B(l) 1.12 -3.88 2.09; B(l) -0.65 -3.87 1.87; B(l) -2.19 -2.28 1.32"}}, "notes_on_the_results": {"doubts": ["Ir(hfac)(CO)2* moves an atom of the slab or the layer by 1.02 Å, so it doesn't simply lie on the face as that was cut.", "The top moves an atom of the slab or the layer by 1.02 Å, so it doesn't simply lie on the face as that was cut."]}, "run_times": ["a search for a fragment's layers with the learned potential PET-MAD (188 atoms): 7,810 s on 16 vCPUs (Intel Xeon).", "anneals by molecular dynamics, and relaxations with a learned potential, and not DFT (187 atoms): 65 s on one shared H100.", "relaxations with a learned potential, and not DFT (187 atoms): 2 s on one shared H100.", "rev-vdW-DF2 relaxation of a slab in our DFT code, 5 runs (187 atoms): 374 to 954 s each on 16 vCPUs (AMD EPYC, Intel Xeon).", "a run of our DFT code that needed more memory, 2 runs (187 atoms): 269 to 346 s each on 16 vCPUs (AMD EPYC).", "rev-vdW-DF2 single point on a slab in our DFT code, with a search for lower electronic states, 3 runs (187 to 206 atoms): 883 to 3,195 s each on 32 vCPUs (AMD EPYC, Intel Xeon).", "a search for a fragment's poses with the learned potential PET-MAD (206 atoms): 3,823 s on 16 vCPUs (AMD EPYC).", "a search for a step's saddles with the learned potential PET-MAD (206 atoms): 2,321 s on 16 vCPUs (AMD EPYC).", "rev-vdW-DF2 search for a saddle and its ends in our DFT code, with the learned potential PET-MAD choosing the steps (206 atoms): 2,664 s on 16 vCPUs (Intel Xeon).", "r²SCAN+rVV10 single point on a slab in our DFT code, with a search for lower electronic states (187 atoms): 2,041 s on 16 vCPUs (Intel Xeon).", "optB88-vdW single point on a slab in our DFT code, with a search for lower electronic states (187 atoms): 286 s on 16 vCPUs (Intel Xeon).", "RPBE single point on a slab in our DFT code, with a search for lower electronic states (187 atoms): 291 s on 16 vCPUs (AMD EPYC).", "rev-vdW-DF2 single point on a slab in our DFT code, with a search for lower electronic states (187 atoms): 121 s on 16 vCPUs (AMD EPYC).", "r²SCAN+rVV10 single point on a slab in our DFT code, with a search for lower electronic states (206 atoms): 430 s on 32 vCPUs (AMD EPYC).", "optB88-vdW single point on a slab in our DFT code, with a search for lower electronic states (206 atoms): 161 s on 32 vCPUs (AMD EPYC).", "RPBE single point on a slab in our DFT code, with a search for lower electronic states (206 atoms): 181 s on 32 vCPUs (AMD EPYC).", "rev-vdW-DF2 force constants of an adsorbate by finite differences in our DFT code, 4 runs (206 atoms): 1,499 to 2,506 s each on 16 vCPUs (AMD EPYC, Intel Xeon)."]}